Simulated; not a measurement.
{"formula": "TlAs4O6I", "space_group": "P6/mmm", "property": "Bader charges", "method": {"name": "r²SCAN+rVV10, with Bader's analysis of the density", "program": "our DFT code", "known_error": "In our tests on over 100 crystals, our DFT code's and VASP's mean charges of an element differed by 0.01 e in the median, and by about 0.3 e at most, in perchlorates, where our DFT code's match a calculation with all the electrons."}, "notes": ["A Bader charge is not an oxidation state: in a salt it's usually smaller, and in an alloy it also counts how the atoms share the space.", "Our own script averages the atoms' charges, and gives any maximum of the density on a bond between two like atoms of a non-metal or metalloid to those atoms.", "The values leave out spin–orbit coupling.", "The remaining notes are on the crystal's structure and ground state.", "The gap in r²SCAN+rVV10 is typically 20 to 30% too narrow, by our tests.", "With spin–orbit coupling a gap in r²SCAN+rVV10 is usually too narrow, so it needn't be nearer the real one than the gap without."], "structure": {"cell": {"a": 5.292, "c": 9.117}, "sites": [["Tl", "1a", 0, 0, 0], ["As", "4h", "1/3", "2/3", 0.2873], ["O", "6i", 0.5, 0, 0.1808], ["I", "1b", 0, 0, 0.5]], "relaxed_in": "r²SCAN+rVV10", "starting_structure": "a calculated one, made by putting other elements into a structure from the Materials Project or the Crystallography Open Database and relaxing it with the learned potential PET-OMat"}, "values": {"mean_charges_e": {"Tl": 0.86, "As": 1.73, "O": -1.2, "I": -0.6}, "mean_basin_volumes_Å3": {"Tl": 28.9, "As": 15.6, "O": 14.6, "I": 42.0}}, "ground_state": {"method": "r²SCAN+rVV10", "program": "our DFT code", "energy_above_hull_meV_per_atom": 0, "magnetic_order": "none"}, "run_times": {"this_property": ["Our DFT code, r²SCAN+rVV10 single point with Bader charges (12 atoms, 196 k-points): 12 s on 4 vCPUs (AMD EPYC)."]}}